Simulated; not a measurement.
{"formula": "K2MoI4Cl2", "space_group": "C2/m", "property": "relaxed structure and formation energy", "method": {"name": "r²SCAN+U+rVV10 (U = 2.7 eV on Mo)", "program": "dft", "known_error": "On oxides and halides with a U in our tests, it missed measured formation enthalpies by 0.03 eV per atom and volumes by 2% on average. Its competing phases and elements may have used any of our builds. Put on one zero, their energies agreed within 0.13 meV per atom in nine of ten, but about one magnetic run in fifty ended in another state."}, "notes": ["A learned potential took the relaxation's first steps, and DFT finished it. No distortion of lower symmetry was looked for, except any that an order of spins or orbitals brings, so the crystal may be unstable against one.", "The values with spin–orbit coupling rest on a further run, with no atom moved and the spins started along c. All the others leave it out.", "The hull is built from a list of measured and predicted phases of these elements, in the same method. Most of those were relaxed by a learned potential and then loosely by DFT, which in a few left the potential's cell as it was.", "The energies of the metals with a U, and of O₂, F₂ and Cl₂, each have a shift that is fitted to measured formation enthalpies.", "The formation energy is relative to bcc K, Mo's fitted energy, solid I₂ and Cl₂'s fitted energy.", "Our list of phases has no other structure of this formula, so none was compared.", "Its two gaps alone don't show whether spin–orbit coupling has inverted the bands.", "r²SCAN+U+rVV10 can choose the wrong magnetic order, or give one to a crystal that really has none."], "caution": "Some of these results are doubtful; see the notes after them.", "structure": {"cell": {"a": 12.546, "b": 8.041, "c": 7.996, "beta": 129.86}, "sites": [["K", "4i", 0.2508, 0, 0.7956], ["Mo", "2a", 0, 0, 0], ["I", "8j", 0.0333, 0.2452, 0.278], ["Cl", "4i", 0.2428, 0, 0.1937]], "relaxed_in": "r²SCAN+U+rVV10 (U = 2.7 eV on Mo)", "before_relaxation": {"source": "a calculated one from the Alexandria database", "space_group": "C2/m", "cell": {"a": 12.935, "b": 8.189, "c": 8.11, "beta": 128.77}, "sites": [["K", "4i", 0.2493, 0, 0.7911], ["Mo", "2a", 0, 0, 0], ["I", "8j", 0.0351, 0.241, 0.2747], ["Cl", "4i", 0.2323, 0, 0.1784]]}}, "values": {"formation_energy_eV_per_atom": -1.142, "energy_above_hull_meV_per_atom": 96, "band_gap_eV": 0.24, "gap_is_direct": false, "least_direct_gap_eV": 0.3, "density_g_per_cm3": 4.04, "volume_Å3_per_atom": 34.4, "magnetic_order": "ferromagnetic", "kind_of_order_is_decided_in_this_method": false, "net_moment_μB_per_formula_unit": 2.0, "formation_energy_with_spin_orbit_eV_per_atom": -1.135, "band_gap_with_spin_orbit_eV": 0.15, "dimensions_of_bonding": 3, "is_polar": false, "nearest_neighbours_Å": {"Mo–Cl": 2.37, "Mo–I": 2.8, "K–Cl": 3.25}, "neighbours": {"K": "1 Cl at 3.25 Å and 8 I at 3.73 to 3.77 Å", "Mo": "2 Cl at 2.37 Å (180° apart) and 4 I at 2.80 Å [MoCl₂I₄ octahedron]", "I": "1 Mo at 2.80 Å and 4 K at 3.73 to 3.77 Å", "Cl": "1 Mo at 2.37 Å and 1 K at 3.25 Å"}, "lowest_mixture_of_other_formulas": [{"formula": "K3MoCl6", "space_group": "P2_1/c", "share_of_atoms": 0.37, "formation_energy_eV_per_atom": -1.921, "structure_is_from": "the Materials Project"}, {"formula": "MoI3", "space_group": "C2/m", "share_of_atoms": 0.296, "formation_energy_eV_per_atom": -0.493, "structure_is_by_analogy": true}, {"formula": "KI3", "space_group": "Pnma", "share_of_atoms": 0.222, "formation_energy_eV_per_atom": -0.867, "structure_is_by_analogy": true}, {"formula": "KI", "space_group": "Fm-3m", "share_of_atoms": 0.111, "formation_energy_eV_per_atom": -1.693, "structure_is_from": "the Materials Project"}], "energy_above_that_mixture_meV_per_atom": 96}, "notes_on_the_results": {"notes": ["The magnetic order is undecided, since the lowest states are too close to rank with confidence.", "The gap depends on the order: in r²SCAN+U+rVV10 and on the same k-points, another state, with opposed spins and no net moment, has a gap that is 0.18 eV wider.", "Occupations of the d shells' natural orbitals, out of 1 for each spin, with U = 2.7 eV on Mo: Mo, majority 0.99 × 2, 0.55, 0.47, 0.37 and minority 0.44, 0.39, 0.18, 0.14, 0.11.", "The electrons with a U may settle in several states, and this is the lowest that a search found in this cell.", "The band gap runs from the top of the valence bands at Γ in the minority spin to the bottom of the conduction bands at Γ in the other. The least direct gap within one spin lies at Γ.", "The gap in r²SCAN+U+rVV10 may be too narrow, but a U on Mo or W can also open a gap in a crystal that is really a metal."]}, "run_times": {"relaxation_and_ground_state": ["The learned potential PET-MAD, first guess at the structure, which DFT may not use (9 atoms): 17 s on 4 vCPUs (Intel Xeon).", "r²SCAN+U+rVV10 single point, 14 runs (9 atoms): from 9 s (16 k-points, spin-polarised, light settings) to 31 s (3×3×3 k-mesh, spin-polarised) on 4 vCPUs (Intel Xeon), summing to 3.9 min.", "r²SCAN+U+rVV10 single point, 10 runs (spin-polarised): from 7 s (9 atoms, 72 k-points, light settings) to 64 s (18 atoms, 64 k-points) on 16 vCPUs (Intel Xeon), summing to 3.1 min.", "r²SCAN+U+rVV10 search for the lowest filling of the orbitals, 2 runs (9 atoms, 2×2×2 k-mesh, spin-polarised, light settings): 37 s to 5.5 min each on 4 vCPUs (Intel Xeon).", "r²SCAN+U+rVV10 relaxation (9 atoms, 4×4×4 k-mesh, spin-polarised, 6 steps): 31 s on 16 vCPUs (Intel Xeon).", "r²SCAN+U+rVV10 single point with band energies, 3 runs (9 atoms, spin-polarised): from 10 s (45 k-points, bands at 16 k-points) to 38 s (128 k-points, bands at 144 k-points) on 16 vCPUs (Intel Xeon), summing to 64 s.", "r²SCAN+U+rVV10+SOC single point with band energies, 2 runs (9 atoms, 45 k-points): 31 s (bands at 16 k-points) and 38 s (with a search for the band edges over many further k-points) on 16 vCPUs (Intel Xeon).", "Together these used 2.3 vCPU-hours."]}}